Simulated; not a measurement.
{"formula": "TlRhVCl6", "space_group": "P312", "property": "effective masses", "method": {"name": "r²SCAN+U+rVV10 without spin–orbit coupling or phonons, as the bare bands' conductivity masses, averaged over each edge's carriers at 300 K", "program": "The DFT code and BoltzTraP2 26.3.1"}, "notes": ["A carrier's mass is the harmonic mean over directions.", "The distance to the next band is the least at one k-point, among the states within 0.1 eV of the edge.", "A density-of-states mass is that of one band with both spins which would hold as many carriers.", "Spin–orbit coupling on its heavy atoms can change the masses markedly.", "The moments are held in their order, which a real crystal may have lost at 300 K. Another order, even of nearly the same energy, can halve or double a heavy mass.", "These masses can depend strongly on the U, and with the same U two codes differed by a quarter in one of our tests. Real carriers in such a crystal may hop as small polarons, which are left out.", "Coordinates of k are in the reciprocal axes of the conventional cell.", "The remaining notes are on the crystal's structure and ground state.", "In our tests on five chlorides and bromides, the gap in r²SCAN with a U was up to 1.5 eV too narrow.", "r²SCAN+U+rVV10 can choose the wrong magnetic order, or give one to a crystal that really has none."], "caution": "Some of these results are doubtful; see the notes after them.", "structure": {"cell": {"a": 6.221, "c": 7.081}, "sites": [["Tl", "1a", 0, 0, 0], ["Rh", "1d", "1/3", "2/3", 0.5], ["V", "1f", "2/3", "1/3", 0.5], ["Cl", "6l", 0.0147, 0.3671, 0.3084]], "relaxed_in": "r²SCAN+U+rVV10 (U = 1 eV on V)", "starting_structure": "a calculated one from the Alexandria database"}, "values": {"electron_mass_mₑ": 2.4, "electron_masses_by_direction_mₑ": {"in the ab plane": 3.4, "along c": 1.4}, "electron_density_of_states_mass_mₑ": 2.7, "effective_density_of_conduction_states_at_300_K_per_cm3": 1.1e+20, "conduction_bottom_at": "near k = (0.33, 0.33, 0.34)", "distance_to_the_next_conduction_band_of_its_spin_eV": 0.15, "distance_to_the_conduction_bottom_of_the_other_spin_eV": 0.04, "hole_mass_mₑ": 5.6, "hole_masses_by_direction_mₑ": {"in the ab plane": 13, "along c": 2.6}, "hole_density_of_states_mass_mₑ": 4.8, "effective_density_of_valence_states_at_300_K_per_cm3": 2.6e+20, "valence_top_at": "near k = (0.67, −0.33, 0.11)", "distance_to_the_next_valence_band_of_its_spin_eV": 0.01, "distance_to_the_valence_top_of_the_other_spin_eV": 1.13}, "ground_state": {"method": "r²SCAN+U+rVV10", "program": "dft", "energy_above_hull_meV_per_atom": 43, "magnetic_order": "ferromagnetic", "kind_of_order_is_decided_in_this_method": false}, "notes_on_the_results": {"notes": ["The gap of these bands, 0.84 eV, is well under HSE06's, 1.67, but HSE06 can overstate the gaps of such compounds, so either may be the nearer.", "The remaining notes are on the crystal's structure and ground state.", "The magnetic order is undecided, since the lowest states are too close to rank with confidence.", "The gap depends on the order: in r²SCAN+U+rVV10 and on the same k-points, another state, with opposed spins and no net moment, has a gap that is 0.10 eV wider."], "on_the_method": {"known_error": "We have no test on magnets or on bands as narrow as its holes', whose masses depend strongly on the functional and the U, and whose real carriers often hop as small polarons."}}, "run_times": {"this_property": ["r²SCAN+U+rVV10 single point with band energies, 5 runs (9 atoms, 192 k-points, spin-polarised): from 22 s (bands at 40 k-points) to 62 s (bands at 320 k-points) on 16 vCPUs (Intel Xeon), summing to 3.5 min.", "r²SCAN+U+rVV10 single point with band energies (9 atoms, 192 k-points, bands at 1 k-point, spin-polarised): 35 s on 4 vCPUs (Intel Xeon).", "BoltzTraP2, band interpolation and Boltzmann transport (9 atoms, 7 bands, 327 irreducible k-points): 7 s on 4 vCPUs (Intel Xeon).", "Together these used 59 vCPU-minutes."]}}